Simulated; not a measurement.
{"formula": "ZnFeF5·2H2O", "space_group": "Imma", "property": "band gap", "method": {"name": "HSE06, without phonons or spin–orbit coupling", "program": "dft", "known_error": "In our tests on 44 magnetic insulators of 3d metals, HSE06 missed the measured gap, mostly an edge of absorption, by 0.7 eV on average, and was usually too wide."}, "notes": ["Excitations within a partly filled d shell can absorb light far below this gap.", "Coordinates of k are in the reciprocal axes of the conventional cell.", "The remaining notes are on the crystal's structure and ground state.", "A measured crystal that otherwise matches it is reported with a distortion to a lower symmetry, which the calculated one lacks.", "r²SCAN+U can choose the wrong magnetic order, or give one to a crystal that really has none."], "values": {"band_gap_eV": 4.74, "gap_type": "direct", "valence_top_at": "zone-boundary point k = (0.5, 0, 0.5)", "conduction_bottom_at": "zone-boundary point k = (0.5, 0, 0.5)", "least_direct_gap_eV": 4.74, "sizes_of_the_largest_moments_within_atomic_spheres_μB": {"Fe": 4.12}}, "measured": ["Measured on ZnFeF5(H2O)2 (phase not stated): ordered moment 3.78 μB (for Fe, 1.5 K, Fe3+, neutron powder diffraction)."], "structure": {"cell": {"a": 7.489, "b": 10.812, "c": 6.449}, "sites": [["Zn", "4a", 0, 0, 0], ["Fe", "4c", 0.25, 0.25, 0.25], ["O", "8h", 0, 0.0565, 0.7012], ["H", "16j", 0.1044, 0.0837, 0.6239], ["F", "4e", 0, 0.25, 0.3335], ["F", "16j", 0.2058, 0.1233, 0.045]], "relaxed_in": "r²SCAN+U (U = 2.5 eV on Fe)", "starting_structure": "a calculated one from the Alexandria database"}, "ground_state": {"method": "r²SCAN+U", "program": "dft", "energy_above_hull_meV_per_atom": 0, "band_gap_eV": 3.28, "magnetic_order": "antiferromagnetic"}, "run_times": {"this_property": ["HSE06 single point with band energies (26 atoms, 3×3×3 k-mesh, bands at 5 k-points, spin-polarised): 62 s on 16 vCPUs (Intel Xeon)."]}}